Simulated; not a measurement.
{"formula": "Ba3Pb2PaO9", "space_group": "P-3m1", "property": "optical response and colour of a metal", "method": {"name": "r²SCAN", "program": "dft", "known_error": "In our tests on 21 metals, its reflectance near 633 nm missed the measured one by 4 percentage points in the median, but by 19 to 28 in copper, TiN and AuAl₂, and in an earlier test by 38 in VN."}, "notes": ["The spectrum is that of independent particles, without local fields or spin–orbit coupling. The free electrons' damping isn't calculated, but taken as 0.1 eV. The transitions between bands are smeared by 0.1 eV, and their lifetimes, which would smooth peaks and dips, are left out.", "A reflectance is a flat surface's at normal incidence, and the colour is that of its mirror reflection in daylight. They and ε are means over polarisations. The film is free-standing and has that mean ε, and the sunlight is AM1.5G. The sphere is far smaller than the wavelength, and a value for a range is a mean over photon energy.", "Correlation, which makes the electrons of a narrow f band heavier, is left out, so the real plasma energies are probably lower. r²SCAN misplaces the f levels of Pa, so the transitions from or to them are unreliable.", "The lowest plasmon is taken as the first energy at which ε₁ rises through zero with an ε₂ under 2, or under 5 if that zero is sharp. The strongest peak of energy loss can lie far higher.", "The remaining notes are on the crystal's structure and ground state.", "Few compounds of Pa have been made, so a missing competing phase is likelier than usual."], "values": {"unscreened_plasma_energy_of_free_electrons_eV": 1.75, "least_unscreened_plasma_energy_over_polarisations_eV": 0.7, "polarisation_of_plasmon_and_onset": "across c", "lowest_plasmon_eV": 0.88, "interband_onset_eV": 1.28, "width_of_clear_window_above_plasmon_eV": 0.4, "reflectance_percent": {"450 nm": 22, "550 nm": 17, "633 nm": 15, "650 nm": 14}, "permittivity_at_633_nm": {"ε1": 4.7, "ε2": 1.2}, "interband_ε2": {"0.5 eV": 0.0, "0.75 eV": 0.0, "1 eV": 0.0, "1.25 eV": 0.73, "1.5 eV": 2.0, "2 eV": 1.1, "3 eV": 2.6, "5 eV": 2.5}, "colour_CIELAB": {"L*": 48, "a*": -2, "b*": -8, "C*": 8}, "sunlight_absorbed_by_an_opaque_piece_percent": 81, "daylight_through_a_10_nm_film_percent": 84, "width_of_hyperbolic_range_eV": 0.51, "absorption_of_a_small_sphere_in_water_um2_per_um3": {"400 to 700 nm": 6.1, "700 to 1350 nm": 2.8}, "mean_interband_ε2_from_800_to_2500_nm": 0.51}, "structure": {"cell": {"a": 6.199, "c": 7.615}, "sites": [["Ba", "1a", 0, 0, 0], ["Ba", "2d", "1/3", "2/3", 0.3109], ["Pb", "2d", "1/3", "2/3", 0.8338], ["Pa", "1b", 0, 0, 0.5], ["O", "3e", 0.5, 0, 0], ["O", "6i", 0.1644, 0.8356, 0.6621]], "relaxed_in": "r²SCAN", "starting_structure": "a calculated one from the Alexandria database"}, "ground_state": {"method": "r²SCAN", "program": "dft", "energy_above_hull_meV_per_atom": 37, "magnetic_order": "none"}, "notes_on_the_results": {"notes": ["The free electrons' plasma energy is 1.75 eV (2.1 across c and 0.7 along c). The plasmon is given for light polarised across c, where the crystal conducts best. With the transitions between bands, the lowest plasmon lies at 0.88 eV, where that polarisation's ε₁ rises through zero and ε₂, with the free electrons' part, is 0.64. By axis, the lowest plasmons are: 0.88 eV across c and none under 8 eV (a zero at 0.26 eV is too damped) along c.", "Up to 8 eV, the mean ε₂ of the transitions between bands has local peaks of 2.0 at 1.5 eV, 3.6 at 2.8 eV, 4.8 at 6.2 eV and 5.1 at 7.1 eV. For light polarised across c, the ε₂ of the transitions between bands first reaches 1 at 1.28 eV. It stays under 1 from the plasmon up to 1.28 eV, which is a clear window of 0.40 eV.", "At 633 nm, depending on the polarisation, it reflects 12% across c and 20% along c, a contrast of 8 points.", "Between 0.5 and 5 eV, a small sphere of it in water absorbs with its most prominent peak at 0.70 eV, where its cross-section for each volume is 39 μm² per μm³ and ε is −3.3 + 1.2i for the polarisation that absorbs most. The sphere's plasmon needs ε₁ near −3.5 and a small ε₂.", "From 0.31 eV to 0.82 eV the crystal is hyperbolic: ε₁ is negative for one polarisation and positive for another, and in both larger in size than ε₂. The loss matters least at 0.51 eV, where ε is −11 + 3.2i across c and 4.8 + 0.35i along c. Its lower end is set by the positive ε₁, and just beyond it ε is 1.6 + 1.6i along c. Its upper end is set by the negative ε₁, and just beyond it ε is −0.71 + 0.75i across c.", "The remaining notes are on the crystal's structure and ground state.", "The ground state's Fermi level lies about 1.3 eV above a gap of about 1.0 eV, with 1 electron between them for every 15 atoms."]}, "run_times": {"this_property": ["r²SCAN single point with independent-particle optics (15 atoms, 288 k-points, 166 bands, k·p interpolation between the k-points): 2.8 min on 4 vCPUs (Intel Xeon)."]}}